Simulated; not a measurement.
{"formula": "KV(CO3)2", "space_group": "P-1", "property": "magnetic ground state among collinear orders", "method": {"name": "r²SCAN+U (U = 1 eV on V)", "program": "dft", "known_error": "On oxides and halides with a U in our tests, it told rightly whether a magnet has a net moment or is an antiferromagnet in 158 of 184, missed measured ordered moments by 0.3 μB on average, and gave an order to 10 of 11 that really have none. Its competing phases and elements may have used any of our builds. Put on one zero, their energies agreed within 0.13 meV per atom in nine of ten, but about one magnetic run in fifty ended in another state."}, "notes": ["The moments are spins alone, and a site's is that within a sphere whose radius is about 0.4 of its atom's shortest bond.", "In our tests on oxides, the gap in r²SCAN with a U missed measured ones by 0.5 eV on average, and was about as often too wide as too narrow.", "With a U, an order of the d orbitals can distort a crystal far more than it really does."], "caution": "Some of these results are doubtful; see the notes after them.", "values": {"magnetic_order": "antiferromagnetic", "kind_of_order_is_decided_in_this_method": true, "net_moment_μB_per_formula_unit": 0.0, "site_moments_μB": {"V": [1.54, -1.54]}, "list_of_orders": [{"order": "the ground state's order (spins opposed in none of the V–V pairs at 4.81 Å, all at 4.89 Å, all at 6.51 Å and none at 6.59 Å)", "energy_meV_per_magnetic_atom": -1.7}, {"order": "spins opposed in none of the V–V pairs at 4.81 Å, all at 4.89 Å, none at 6.51 Å and all at 6.59 Å", "energy_meV_per_magnetic_atom": -1.7}, {"order": "parallel spins", "energy_meV_per_magnetic_atom": 0}, {"order": "spins opposed in none of the V–V pairs at 4.81 Å, none at 4.89 Å, all at 6.51 Å and all at 6.59 Å", "energy_meV_per_magnetic_atom": 0.0}, {"order": "spins opposed in all of the V–V pairs at 4.81 Å, half at 4.89 Å, all at 6.51 Å and none at 6.59 Å", "energy_meV_per_magnetic_atom": 0.8}]}, "structure": {"cell": {"a": 4.811, "b": 4.886, "c": 6.512, "alpha": 91.5, "beta": 109.87, "gamma": 119.31}, "sites": [["K", "1a", 0, 0, 0], ["V", "1g", 0, 0.5, 0.5], ["C", "2i", 0.457, 0.2253, 0.6887], ["O", "2i", 0.226, 0.2861, 0.6876], ["O", "2i", 0.2489, 0.5431, 0.3057], ["O", "2i", 0.4116, 0.9477, 0.7017]], "relaxed_in": "r²SCAN+U (U = 1 eV on V)", "starting_structure": "a guess, made by putting other elements into another crystal's structure, and relaxing or resizing it with learned potentials"}, "ground_state": {"method": "r²SCAN+U", "program": "dft", "energy_above_hull_meV_per_atom": 0}, "notes_on_the_results": {"notes": ["By their coarse meshes of k-points, the list's energies can be several meV off.", "The crystal's relaxation began in space group R-3 with 10 atoms in the primitive cell, and didn't keep that symmetry.", "Spins are parallel out to 4.81 Å, and opposed in all of the V–V pairs at 4.89 Å and in all at 6.51 Å. The spins form alternating (0 1 −1) layers, 3.8 Å apart.", "This is the lowest state found from nine collinear starts. The list's distances and energies, per V, are from rougher runs with fewer k-points, on the structure relaxed from parallel spins. With the full k-points, and relaxed only where that promised a gain, this state lies 1.7 meV per V below parallel spins. Relaxing this order promised next to no gain, so its structure is the one to which the parallel start relaxed. The list leaves out further states, from +0.8 up.", "The electrons with a U may settle in several states, and this is the lowest that a search found in this cell. The orbitals with a U have less symmetry than the starting structure, and the atoms were free to follow. A run that starts from free atoms' orbitals, with high parallel spins, ends instead in another insulating state. That lies 3 meV per atom above the lowest state that a search of the orbitals finds, with both on a starting guess that a learned potential had relaxed and DFT hadn't."]}}